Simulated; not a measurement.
{"formula": "La4Pt2Au5", "space_group": "P2/m", "property": "electric field gradients and quadrupole couplings", "method": {"name": "r²SCAN", "program": "dft", "known_error": "These runs use's own PAW data, which differ from the ground state's."}, "notes": ["The gradients are for atoms at rest. Vzz is the tensor's principal value of largest size. A coupling is the size of eQVzz/h, for the isotope's tabulated quadrupole moment Q (Stone, IAEA, INDC(NDS)-0833, 2021). A site's number counts its element's sites in the structure's order.", "Spin–orbit coupling is left out, which can move the gradients at and beside Pt and Au. In our tests it moved some heavy elements' by next to nothing, and Bi's in Bi₂Se₃ by over half.", "We haven't compared a gradient at Pt with measurement, so the known error doesn't cover it."], "caution": "Some of these results are doubtful; see the notes after them.", "structure": {"cell": {"a": 7.502, "b": 3.947, "c": 9.174, "beta": 91.36}, "sites": [["La", "2m", 0.2572, 0, 0.6029], ["La", "2m", 0.2841, 0, 0.1456], ["Pt", "2n", 0.4386, 0.5, 0.358], ["Au", "1b", 0, 0.5, 0], ["Au", "2n", 0.0636, 0.5, 0.3508], ["Au", "2n", 0.3459, 0.5, 0.8823]], "relaxed_in": "r²SCAN", "starting_structure": "a calculated one from the Alexandria database"}, "values": {"sites": {"La1": {"Vzz_1e21_V_per_m2": 4.66, "asymmetry": 0.58, "isotope": "139La", "quadrupole_coupling_size_MHz": 23.2, "highest_NQR_line_MHz": 4.8}, "La2": {"Vzz_1e21_V_per_m2": 5.78, "asymmetry": 0.92, "isotope": "139La", "quadrupole_coupling_size_MHz": 28.8, "highest_NQR_line_MHz": 5.61}, "Pt": {"Vzz_1e21_V_per_m2": 35.5, "asymmetry": 0.67}, "Au1": {"Vzz_1e21_V_per_m2": -33.0, "asymmetry": 0.65, "Vzz_axis": "at 13° to its shortest bond (to Au)", "isotope": "197Au", "quadrupole_coupling_size_MHz": 436, "highest_NQR_line_MHz": 233}, "Au2": {"Vzz_1e21_V_per_m2": 20.3, "asymmetry": 0.4, "Vzz_axis": "along b", "isotope": "197Au", "quadrupole_coupling_size_MHz": 268, "highest_NQR_line_MHz": 137}, "Au3": {"Vzz_1e21_V_per_m2": -33.3, "asymmetry": 0.73, "Vzz_axis": "towards a neighbouring Au", "isotope": "197Au", "quadrupole_coupling_size_MHz": 441, "highest_NQR_line_MHz": 239}}}, "ground_state": {"method": "r²SCAN", "program": "dft", "energy_above_hull_meV_per_atom": 28, "magnetic_order": "none"}, "notes_on_the_results": {"notes": ["By Löwdin's projections in the DFT code, Au1's d orbitals hold 9.67 electrons, and dxy + dx²−y² − (dxz + dyz)/2 − dz² is 0.00, with z along the axis of Vzz; Au2's d orbitals hold 9.64 electrons, and dxy + dx²−y² − (dxz + dyz)/2 − dz² is 0.00, with z along the axis of Vzz; Au3's d orbitals hold 9.65 electrons, and dxy + dx²−y² − (dxz + dyz)/2 − dz² is +0.03, with z along the axis of Vzz. These counts move charge from anions to cations, so they compare only between sites with like neighbours, and to about 0.03 electron. A positive imbalance makes Vzz more positive, but uneven p orbitals, which aren't counted, often outweigh it.", "The gradient at Pt is what is left of large parts that cancel.", "The gradient at Au1, Au2 and Au3 is less sure than the known error says. Those of linear gold(I) were 11 to 38% too small, and those of square-planar gold(III) up to 1.9 mm/s off, most of all where the measured one is near zero.", "At La1, La2 and Pt, a coarser mesh of k-points may change the gradient by up to a quarter, or by 0.04 × 10²¹ V/m² where it is small.", "Where the asymmetry is near 1, Vzz's sign and axis say little."]}, "run_times": {"this_property": ["r²SCAN single point with electric field gradients (11 atoms, 660 k-points): 2.5 min on 4 vCPUs (Intel Xeon).", "r²SCAN single point with electric field gradients on a coarser k-mesh as a check (11 atoms, 320 k-points): 2.1 min on 4 vCPUs (Intel Xeon).", "r²SCAN single point (11 atoms, 320 k-points): 27 s on 16 vCPUs (AMD EPYC).", "Together these used 26 vCPU-minutes."]}}